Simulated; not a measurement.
{"formula": "Ca8Al2Si", "space_group": "Immm", "property": "magnetic ground state among collinear orders", "method": {"name": "r²SCAN", "program": "dft", "known_error": "On metals with no moment on V to Ni or in an f shell in our tests, it told rightly whether a magnet has a net moment or is an antiferromagnet in 4 of 7, gave moments to 7 of 18 that have no magnetic order, and made weak magnets' moments several times too large. Its competing phases and elements may have used any of our builds. Put on one zero, their energies agreed within 0.13 meV per atom in nine of ten, but about one magnetic run in fifty ended in another state."}, "notes": ["The moments are spins alone, and a site's is that within a sphere whose radius is about 0.4 of its atom's shortest bond.", "A label such as Ca1 counts that element's sites, in the structure's order.", "The polarisation is averaged over about 0.1 eV."], "caution": "Some of these results are doubtful; see the notes after them.", "values": {"magnetic_order": "ferromagnetic", "kind_of_order_is_decided_in_this_method": false, "net_moment_μB_per_formula_unit": 1.44, "magnetisation_T": 0.05, "site_moments_μB": {"Ca1": 0.08, "Ca2": 0.08, "Ca3": 0.04, "Si": -0.04}, "spin_polarisation_at_fermi_level_percent": 24, "list_of_orders": [{"order": "parallel spins", "energy_meV_per_magnetic_atom": 0}, {"order": "no moments", "energy_meV_per_magnetic_atom": 7.2}]}, "structure": {"cell": {"a": 5.418, "b": 7.36, "c": 16.936}, "sites": [["Ca", "4g", 0, 0.2518, 0], ["Ca", "4i", 0, 0, 0.1972], ["Ca", "8l", 0, 0.2367, 0.3657], ["Al", "4j", 0.5, 0, 0.3187], ["Si", "2b", 0, 0.5, 0.5]], "relaxed_in": "r²SCAN", "starting_structure": "a calculated one from the Alexandria database"}, "ground_state": {"method": "r²SCAN", "program": "dft", "energy_above_hull_meV_per_atom": 82}, "notes_on_the_results": {"notes": ["By their coarse meshes of k-points, the list's energies can be several meV off.", "The magnetic order is undecided, since a rougher run with opposed spins, which are slight within the atomic spheres, ended near or below parallel spins and wasn't followed up. The values are for the lowest of the other states. DFT often gives a metal weak moments that the real one lacks, so this one's may not be real.", "No state is clearly lower than this one, of those found from seven collinear starts. The list's distances and energies, per Ca, are from rougher runs with fewer k-points, on the structure relaxed from parallel spins. With the two compared states relaxed and with the full k-points, the best other state lies 7.2 meV per Ca higher. One rougher run, whose opposed spins are slight within the atomic spheres, ended 0.9 meV per Ca below parallel spins, and isn't counted among the other states. So parallel spins may lead by less or not at all."]}}